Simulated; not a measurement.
{"formula": "Sr2Cu3AgGa4", "space_group": "P-4m2", "property": "electric field gradients and quadrupole couplings", "method": {"name": "r²SCAN", "program": "dft", "known_error": "In our tests on 74 crystals, 83 quadrupole couplings of various elements lay typically 10% from the measured ones, and within 25% four times in five, though small ones can be far off."}, "notes": ["The gradients are for atoms at rest. Vzz is the tensor's principal value of largest size. A coupling is the size of eQVzz/h, for the isotope's tabulated quadrupole moment Q (Stone, IAEA, INDC(NDS)-0833, 2021). A site's number counts its element's sites in the structure's order."], "caution": "Some of these results are doubtful; see the notes after them.", "structure": {"cell": {"a": 4.318, "c": 10.425}, "sites": [["Sr", "2g", 0, 0.5, 0.2544], ["Cu", "1a", 0, 0, 0], ["Cu", "2g", 0, 0.5, 0.6242], ["Ag", "1b", 0.5, 0.5, 0], ["Ga", "1c", 0.5, 0.5, 0.5], ["Ga", "1d", 0, 0, 0.5], ["Ga", "2g", 0, 0.5, 0.8661]], "relaxed_in": "r²SCAN", "starting_structure": "a calculated one from the Alexandria database"}, "values": {"sites": {"Sr": {"Vzz_1e21_V_per_m2": 1.38, "asymmetry": 0.12, "isotope": "87Sr", "quadrupole_coupling_size_MHz": 10.2, "highest_NQR_line_MHz": 1.7}, "Cu1": {"Vzz_1e21_V_per_m2": 0.5, "asymmetry": 0.0, "Vzz_axis": "along c", "isotope": "63Cu", "quadrupole_coupling_size_MHz": 2.64, "highest_NQR_line_MHz": 1.32}, "Cu2": {"Vzz_1e21_V_per_m2": -0.34, "asymmetry": 0.05, "Vzz_axis": "along c (towards a neighbouring Ga)", "isotope": "63Cu", "quadrupole_coupling_size_MHz": 1.8, "highest_NQR_line_MHz": 0.902}, "Ag": {"Vzz_1e21_V_per_m2": 2.43, "asymmetry": 0.0}, "Ga1": {"Vzz_1e21_V_per_m2": -3.53, "asymmetry": 0.0, "isotope": "69Ga", "quadrupole_coupling_size_MHz": 14.6, "highest_NQR_line_MHz": 7.3}, "Ga2": {"Vzz_1e21_V_per_m2": -3.52, "asymmetry": 0.0, "isotope": "69Ga", "quadrupole_coupling_size_MHz": 14.6, "highest_NQR_line_MHz": 7.28}, "Ga3": {"Vzz_1e21_V_per_m2": 0.28, "asymmetry": 0.08, "isotope": "69Ga", "quadrupole_coupling_size_MHz": 1.17, "highest_NQR_line_MHz": 0.587}}}, "ground_state": {"method": "r²SCAN", "program": "dft", "energy_above_hull_meV_per_atom": 70, "magnetic_order": "none"}, "notes_on_the_results": {"notes": ["At Cu2, a coarser mesh of k-points changes the gradient by 12%.", "By Löwdin's projections, Cu1's d orbitals hold 9.72 electrons, and dxy + dx²−y² − (dxz + dyz)/2 − dz² is 0.00, with z along the axis of Vzz; Cu2's d orbitals hold 9.70 electrons, and dxy + dx²−y² − (dxz + dyz)/2 − dz² is −0.02, with z along the axis of Vzz. These counts move charge from anions to cations, so they compare only between sites with like neighbours, and to about 0.03 electron. A positive imbalance makes Vzz more positive, but uneven p orbitals, which aren't counted, often outweigh it.", "At Sr, Ag, Ga1, Ga2 and Ga3, a coarser mesh of k-points may change the gradient by up to a quarter, or by 0.04 × 10²¹ V/m² where it is small."]}, "run_times": {"this_property": ["r²SCAN single point with electric field gradients (10 atoms, 2,000 k-points): 40 s on 16 vCPUs (AMD EPYC).", "r²SCAN single point with electric field gradients (10 atoms, 968 k-points): 64 s on 4 vCPUs (AMD EPYC).", "r²SCAN single point (10 atoms, 432 k-points): 48 s on 4 vCPUs (AMD EPYC).", "Together these used 18 vCPU-minutes."]}}